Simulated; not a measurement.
{"formula": "C13H11Br2NO", "space_group": "P-1", "property": "band gap", "method": {"name": "HSE06, without phonons or spin–orbit coupling, but for the values that name the coupling", "program": "dft", "known_error": ""}, "notes": ["Coordinates of k are in the reciprocal axes of the conventional cell."], "structure": {"cell": {"a": 7.06, "b": 9.553, "c": 10.225, "alpha": 68.73, "beta": 85.63, "gamma": 68.76}, "sites": [["C", "2i", 0.0887, 0.1386, 0.1963], ["C", "2i", 0.1241, 0.017, 0.3239], ["C", "2i", 0.1316, 0.2234, 0.9454], ["C", "2i", 0.1585, 0.1015, 0.0747], ["C", "2i", 0.1668, 0.32, 0.7013], ["C", "2i", 0.2263, 0.8551, 0.3344], ["C", "2i", 0.2233, 0.2941, 0.5802], ["C", "2i", 0.2594, 0.9369, 0.0857], ["C", "2i", 0.292, 0.8126, 0.22], ["C", "2i", 0.2887, 0.0325, 0.8327], ["C", "2i", 0.3127, 0.1352, 0.5809], ["C", "2i", 0.3205, 0.9074, 0.9621], ["C", "2i", 0.3452, 0.0078, 0.7045], ["H", "2i", 0.0084, 0.2629, 0.1867], ["H", "2i", 0.0563, 0.3493, 0.9305], ["H", "2i", 0.0754, 0.0443, 0.4174], ["H", "2i", 0.0979, 0.4368, 0.7105], ["H", "2i", 0.2019, 0.3955, 0.4826], ["H", "2i", 0.2865, 0.4747, 0.961], ["H", "2i", 0.3664, 0.688, 0.2293], ["H", "2i", 0.3546, 0.1185, 0.4819], ["H", "2i", 0.3957, 0.7852, 0.9642], ["H", "2i", 0.4079, 0.5317, 0.8358], ["H", "2i", 0.4168, 0.8837, 0.7111], ["O", "2i", 0.2914, 0.4968, 0.86], ["N", "2i", 0.1956, 0.1916, 0.8276], ["Br", "2i", 0.2738, 0.6966, 0.5173], ["Br", "2i", 0.2964, 0.4174, 0.2017]], "relaxed_in": "r²SCAN+rVV10", "starting_structure": "a measured one from the Crystallography Open Database"}, "values": {"band_gap_eV": 2.52, "gap_type": "indirect", "valence_top_at": "zone-boundary point k = (0, 0.5, 0.5)", "conduction_bottom_at": "zone-boundary point k = (0.5, 0.5, 0.5)", "least_direct_gap_eV": 2.59, "least_direct_gap_at": "zone-boundary point k = (0.5, 0.5, 0.5)", "band_gap_with_spin_orbit_eV": 2.5}, "ground_state": {"method": "r²SCAN+rVV10", "program": "dft", "energy_above_hull_meV_per_atom": 209, "band_gap_eV": 1.91, "magnetic_order": "none"}, "notes_on_the_results": {"notes": ["The gap with spin–orbit coupling is HSE06's, less the 0.02 eV that the coupling takes from the gap in r²SCAN on this structure.", "The remaining notes are on the crystal's structure and ground state.", "Its volume ends 6% smaller than in the measured structure from which it began. The calculation leaves out thermal and zero-point expansion."]}, "run_times": {"this_property": ["HSE06 single point with band energies (56 atoms, 18 k-points, bands at 6 k-points): 29 s on 32 vCPUs (Intel Xeon).", "r²SCAN single point, 2 runs (56 atoms): 14 s (24 k-points) and 16 s (80 k-points) on 16 vCPUs.", "r²SCAN single point with band energies, 3 runs (56 atoms, 24 k-points): from 8 s (bands at 15 k-points) to 30 s (bands at 30 k-points) on 16 vCPUs, summing to 55 s.", "r²SCAN+SOC single point with band energies (56 atoms, 24 k-points, with a search for the band edges over many further k-points): 31 s on 16 vCPUs (Intel Xeon).", "Together these used 46 vCPU-minutes.", "Of these, the runs added for a study of the band edges with spin–orbit coupling (methods run: r²SCAN, r²SCAN+SOC) used 31 vCPU-minutes.", "A calculation may also rest on runs that weren't added for it."]}}